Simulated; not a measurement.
{"formula": "Ca3MnO4", "space_group": "Cmmm", "property": "magnetic ordering temperature, exchange couplings and magnons", "method": {"name": "r²SCAN+U (U = 1.7 eV on Mn) fit to collinear orders' energies, with a classical Monte Carlo", "program": "The DFT code and UppASD 6.0.2", "known_error": "On oxides and fluorides with a U it was mostly too low, and came within a quarter of the measured ordering temperature for 7 of 9 in our first test but only 1 of 11 in a second, where it gave 0.1 to 2 times the measured one, and it was far too high for a ferromagnetic iodide."}, "notes": ["The couplings are from the energies of collinear orders, with the relaxed crystal held. 18 runs were made, in cells of up to 32 atoms. The k-meshes have 24 to 50 points.", "The Curie–Weiss temperature is much rougher than an ordering temperature, and can have the wrong sign where couplings compete.", "A coupling's neighbours are the number of such pairs that an atom of its first site has, on average.", "With the same couplings, quantum spins S would have mean-field and Curie–Weiss temperatures (S + 1)/S times as large as these classical ones.", "With a U the couplings and magnons may still be too strong. Classical spins order too low, which can hide that in the temperature.", "The remaining notes are on the crystal's structure and ground state.", "In our tests on oxides of divalent Mn or Ni, the gap in r²SCAN with a U was mostly too narrow, by up to 1.8 eV.", "r²SCAN+U can choose the wrong magnetic order, or give one to a crystal that really has none."], "caution": "Some of these results are doubtful; see the notes after them.", "structure": {"cell": {"a": 6.644, "b": 9.408, "c": 3.335}, "sites": [["Ca", "2a", 0, 0, 0], ["Ca", "4f", 0.25, 0.25, 0.5], ["Mn", "2b", 0.5, 0, 0], ["O", "4h", 0.2573, 0, 0.5], ["O", "4i", 0, 0.2533, 0]], "relaxed_in": "r²SCAN+U (U = 1.7 eV on Mn)", "starting_structure": "a calculated one from the Alexandria database"}, "values": {"neel_temperature_K": 5.5, "mean_field_temperature_K": 15, "curie_weiss_temperature_K": -18, "model_keeps_the_order": true, "magnon_bandwidth_meV": 1.6, "fastest_magnon_speed_km_per_s": 0.79, "mean_spins_with_what_they_induce_μB": {"Mn": 5.0}, "chief_couplings": [{"pair": "Mn–Mn", "distance_Å": 3.33, "neighbours": 2, "spins": "opposed", "J_meV": -1.74}, {"pair": "Mn–Mn", "distance_Å": 6.65, "neighbours": 2, "spins": "parallel", "J_meV": -0.11}, {"pair": "Mn–Mn", "distance_Å": 6.65, "neighbours": 8, "spins": "opposed", "J_meV": -0.09}, {"pair": "Mn–Mn", "distance_Å": 6.67, "neighbours": 2, "spins": "parallel", "J_meV": -0.08}]}, "ground_state": {"method": "r²SCAN+U", "program": "dft", "energy_above_hull_meV_per_atom": 23, "magnetic_order": "antiferromagnetic"}, "notes_on_the_results": {"notes": ["They are fitted to E = −Σ J e·e over pairs of unit vectors, so a positive J favours parallel spins. There are 6 couplings, out to 7.4 Å, which take in those of longer bonds. Of the couplings, 2 are too small to tell from none, and taken as none. The fit misses the energies by 0.08 meV per spin, where those energies span 4.3 meV per spin. So large a misfit could hide weak couplings that matter, so the results are rough.", "All of one atom's couplings add up to: Mn +3.85 meV. In such a sum each counts as positive where it favours this order. In the model, parallel spins lie 4.2 meV per spin above this order, with the structure held.", "Cooled in UppASD, the model ends in a spiral or canted state, under 0.01 meV per spin below this order. That gain is only 0.1% of the cooled state's energy. In that state the Mn–Mn pairs at 6.65 Å that are parallel in this order have a mean cosine of +0.57, and the Mn–Mn pairs at 6.65 Å that are opposed in this order have a mean cosine of −0.89. That is so near to this order that it counts as the same.", "The magnons are from linear spin-wave theory without anisotropy. The long waves' speed in the slowest direction couldn't be settled."]}, "run_times": {"this_property": ["r²SCAN+U single point, 16 runs (spin-polarised): from 15 s (16 atoms, 48 k-points) to 70 s (32 atoms, 24 k-points) on 4 vCPUs (Intel Xeon), summing to 9.5 min.", "r²SCAN+U single point, 2 runs (32 atoms, 30 k-points, spin-polarised): 8 to 18 s each on 16 vCPUs.", "UppASD, classical Heisenberg Monte Carlo temperature scan with the model's ground state and spin waves (2 spins and 14 couplings per cell, supercells of some thousands of spins): 39 s on 16 vCPUs (AMD EPYC).", "Together these used 55 vCPU-minutes."]}}